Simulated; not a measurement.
{"formula": "Ca5SnTe6", "space_group": "C2/m", "property": "relaxed structure and formation energy", "method": {"name": "r²SCAN+rVV10", "program": "our DFT code", "known_error": "On compounds with a large volume per atom in our tests, it missed measured formation enthalpies by 0.06 eV per atom and volumes by 1.7% on average. Its competing phases and elements may have used one too. Put on one zero, their energies agreed within 0.13 meV per atom in nine of ten, but about one magnetic run in fifty ended in another state."}, "notes": ["A learned potential took the relaxation's first steps, and DFT finished it. No distortion of lower symmetry was looked for, except any that an order of spins or orbitals brings, so the crystal may be unstable against one.", "The values with spin–orbit coupling rest on a further run, with no atom moved. All the others leave it out. In our tests on six compounds, our DFT code and VASP differed by 0.01 eV per atom on average in the coupling's effect on the formation energy.", "The hull is built from a list of measured and predicted phases of these elements, in the same method. Most of those were relaxed by a learned potential and then loosely by DFT, which in a few left the potential's cell as it was.", "A label such as Ca1 counts that element's sites, in the structure's order.", "The formation energy is relative to fcc Ca, grey Sn and trigonal Te.", "Our list of phases has no other structure of this formula, so none was compared.", "The gap in r²SCAN+rVV10 is typically 20 to 30% too narrow, by our tests."], "values": {"formation_energy_eV_per_atom": -1.633, "energy_above_hull_meV_per_atom": 19, "cohesive_energy_eV_per_atom": 4.1, "band_gap_eV": 1.92, "gap_is_direct": false, "least_direct_gap_eV": 2.28, "density_g_per_cm3": 4.67, "volume_Å3_per_atom": 32.13, "magnetic_order": "none", "formation_energy_with_spin_orbit_eV_per_atom": -1.623, "band_gap_with_spin_orbit_eV": 1.88, "least_direct_gap_with_spin_orbit_eV": 2.23, "dimensions_of_bonding": 3, "is_polar": false, "nearest_neighbours_Å": {"Ca–Te": 3.17, "Sn–Te": 3.18}, "neighbours": {"Ca1": "6 Te at 3.18 Å [CaTe₆ octahedron]", "Ca2": "6 Te (2 at 3.17, 2 at 3.18 and 2 at 3.19 Å) [CaTe₆ octahedron]", "Ca3": "6 Te at 3.18 Å [CaTe₆ octahedron]", "Sn": "6 Te at 3.18 Å [SnTe₆ octahedron]", "Te1": "5 Ca (2 at 3.17 and 3 at 3.18 Å) and 1 Sn at 3.18 Å", "Te2": "5 Ca (4 at 3.18 and 1 at 3.19 Å) and 1 Sn at 3.18 Å"}, "lowest_mixture_of_other_formulas": [{"formula": "CaTe", "space_group": "Fm-3m", "share_of_atoms": 0.833, "formation_energy_eV_per_atom": -1.927, "structure_is_from": "the Materials Project"}, {"formula": "SnTe", "space_group": "Fm-3m", "share_of_atoms": 0.167, "formation_energy_eV_per_atom": -0.283, "structure_is_from": "the Materials Project"}], "energy_above_that_mixture_meV_per_atom": 19}, "structure": {"cell": {"a": 7.788, "b": 13.488, "c": 7.787, "beta": 109.47}, "sites": [["Ca", "2a", 0, 0, 0], ["Ca", "4g", 0, 0.3348, 0], ["Ca", "4h", 0, 0.1671, 0.5], ["Sn", "2d", 0, 0.5, 0.5], ["Te", "4i", 0.2492, 0, 0.7496], ["Te", "8j", 0.2495, 0.1669, 0.2494]], "relaxed_in": "r²SCAN+rVV10", "before_relaxation": {"source": "a calculated one from the Alexandria database", "space_group": "C2/m", "cell": {"a": 7.85, "b": 13.603, "c": 7.848, "beta": 109.49}, "sites": [["Ca", "2a", 0, 0, 0], ["Ca", "4g", 0, 0.3353, 0], ["Ca", "4h", 0, 0.1673, 0.5], ["Sn", "2d", 0, 0.5, 0.5], ["Te", "4i", 0.2487, 0, 0.7495], ["Te", "8j", 0.2491, 0.167, 0.2491]]}}, "notes_on_the_results": {"notes": ["Through their 6 Te, Ca1 and Ca2 each share edges with 10 Ca and 2 Sn, and corners with 4 Ca (Ca–Te–Ca 180°) and 2 Sn. Through its 6 Te, Ca3 shares edges with 9 Ca and 3 Sn, and corners with 6 Ca (Ca–Te–Ca 180°). Through its 6 Te, Sn shares edges with 12 Ca, and corners with 6 Ca.", "The relaxed crystal is itself among the listed phases, one from Alexandria.", "No moments survive from a start with parallel spins.", "The band gap is indirect, from a point near k = (0.22, 0, 0.24) to the zone-boundary point k = (0, 1, 0). The least direct gap lies at the zone-boundary point k = (0, 1, 0). Here k is in the reciprocal axes of the conventional cell."]}, "run_times": {"relaxation_and_ground_state": ["The learned potential PET-MAD, first guess at the structure, which DFT may not use (12 atoms): 10 s on 4 vCPUs (AMD EPYC).", "Our DFT code, r²SCAN+rVV10 single point, 2 runs (12 atoms, 3×3×3 k-mesh): 11 s and 19 s (spin-polarised) on 4 vCPUs (AMD EPYC).", "Our DFT code, r²SCAN+rVV10 single point (12 atoms, 5×5×5 k-mesh): 13 s on 16 vCPUs (AMD EPYC).", "Our DFT code, r²SCAN+rVV10 relaxation (12 atoms, 3×3×3 k-mesh, 5 steps): 7 s on 16 vCPUs (AMD EPYC).", "Our DFT code, r²SCAN+rVV10 single point with band energies, 2 runs (12 atoms, 3×3×3 k-mesh): 12 s (bands at 51 k-points) and 14 s (bands at 82 k-points) on 16 vCPUs (AMD EPYC).", "Our DFT code, r²SCAN+rVV10 single point with band energies (12 atoms, 3×3×3 k-mesh, bands at 15 k-points): 15 s on 4 vCPUs (AMD EPYC).", "Our DFT code, r²SCAN+rVV10+SOC single point with band energies (12 atoms, 3×3×3 k-mesh, bands at 11 k-points): 15 s on 16 vCPUs (AMD EPYC).", "Together these used 20 vCPU-minutes."]}}